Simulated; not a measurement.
{"formula": "Ca4Sn5Ge2", "space_group": "P2/m", "property": "orbital make-up of the electronic states", "method": {"name": "r²SCAN, with Löwdin's projections of the states", "program": "our DFT code", "known_error": "In our tests on 61 crystals, our DFT code and VASP agreed within 0.05 eV on a centre and 1 point on a share nine times in ten, but another choice of orbitals often changes a share by 10 to 60% of itself, and typically moves a centre by 0.1 eV, or by 0.3 for an early metal's d and 0.7 for a metal's p."}, "notes": ["Our DFT code projects the states on free atoms' orbitals, made orthogonal by Löwdin's method, and our own script averages over energy, so counts and shares are approximate.", "A shell's centre is the mean energy of the middle 80% of its filled states, over all its element's atoms, and its marks are the means around their 10% and 90% points. Its count includes its share of the bonds, so a formally empty shell has one too.", "Energies are from the Fermi level, and states are counted down to −17 eV. A shell may have gaps between its marks, so its centre is a mean and needn't be a level. Weight in a distant band can pull a mark far out, and the centre too.", "Densities of states are of both spins, and are converged to about 5%, except beside narrow peaks and in dips. Those at the Fermi level are averaged over about 0.1 eV, so beside a steep edge they take in its tail.", "The rest of the states lies in shells that aren't named, such as most elements' outer s, or in no orbital, as between the atoms. Most metals' empty p shells aren't projected on, so their neighbours' counts and shares take in part of that weight.", "The empty d shell of Ca is projected on for the shares, and not for the counts.", "The d shell of Ca is wide enough to take in part of the neighbours' states, so its weight at the Fermi level can be too high.", "These states are calculated without spin–orbit coupling, which would split Sn 5p."], "caution": "The crystal's structure or ground state is in some doubt; see the notes after the results.", "structure": {"cell": {"a": 7.531, "b": 4.513, "c": 8.836, "beta": 94.36}, "sites": [["Ca", "2m", 0.2672, 0, 0.59], ["Ca", "2m", 0.287, 0, 0.1368], ["Sn", "1b", 0, 0.5, 0], ["Sn", "2n", 0.0478, 0.5, 0.3398], ["Sn", "2n", 0.3627, 0.5, 0.8662], ["Ge", "2n", 0.416, 0.5, 0.3716]], "relaxed_in": "r²SCAN", "starting_structure": "a calculated one from the Alexandria database"}, "values": {"filled_shells": {"Sn 5s": {"electrons_per_atom": 1.6, "centre_eV": -7.13, "lower_mark_eV": -9.7, "upper_mark_eV": -2.5}, "Sn 5p": {"electrons_per_atom": 3.1, "centre_eV": -2.51, "lower_mark_eV": -6.9, "upper_mark_eV": -0.6}, "Ge 4s": {"electrons_per_atom": 1.5, "centre_eV": -8.78, "lower_mark_eV": -10.8, "upper_mark_eV": -3.7}, "Ge 4p": {"electrons_per_atom": 3.3, "centre_eV": -2.95, "lower_mark_eV": -7.4, "upper_mark_eV": -0.8}}, "states_at_the_fermi_level_per_eV_per_atom": 0.36, "mean_states_per_eV_per_atom_in_ranges_from_the_fermi_level": {"−1.5 to 0 eV": 0.49, "−0.3 to 0 eV": 0.4, "0 to 0.3 eV": 0.36, "0 to 1.5 eV": 0.42}, "shares_at_the_fermi_level_percent": {"Sn 5p": 46, "Ca 3d": 28, "Ge 4p": 12, "Sn 5s": 7, "Ge 4s": 3, "the rest": 5}, "states_at_the_fermi_level_per_eV_per_atom_of_its_element": {"Ca 3d": 0.28, "Sn 5s": 0.053, "Sn 5p": 0.36, "Ge 4s": 0.057, "Ge 4p": 0.24}}, "ground_state": {"method": "r²SCAN", "program": "our DFT code", "energy_above_hull_meV_per_atom": 72, "magnetic_order": "none"}, "notes_on_the_results": {"notes": ["Within 1.5 eV of the Fermi level the density of states, per eV and atom and averaged over about 0.1 eV, is highest (0.58) at −1.15 eV. Within 1.5 eV of the Fermi level it is lowest (0.35) at +0.05 eV.", "The remaining notes are on the crystal's structure and ground state.", "The crystal's relaxation moved far from the starting structure."]}, "run_times": {"this_property": ["Our DFT code, r²SCAN single point with density of states, 2 runs (11 atoms, 160 k-points, 1,080-point k-mesh for the density of states): 51 to 54 s each on 16 vCPUs (AMD EPYC).", "Of these, the runs added for the analysis of the shells (methods run: r²SCAN) used 14 vCPU-minutes.", "Of these, the runs added for the analysis of the Fermi level (methods run: r²SCAN) used 14 vCPU-minutes.", "A calculation may also rest on runs that weren't added for it."]}}